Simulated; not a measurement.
{"formula": "RbGeIO6", "space_group": "P312", "property": "lattice thermal conductivity", "of": {"temperature_K": 600}, "method": {"name": "the phonons' Boltzmann equation with three-phonon, four-phonon and isotope scattering, and wave-like tunnelling between branches, on forces from r²SCAN", "program": "The DFT code, phono3py 4.13 and FourPhonon 1.3, with our own scripts for the force constants", "known_error": "In our test of r²SCAN near 300 K on 44 crystals that are bonded in three dimensions, it lay typically 13% above single crystals' measured values and 50% above polycrystals', and one in ten was off by a factor of 2."}, "notes": ["The crystal is taken as perfectly ordered, and any mixing of its elements on one kind of site, as in a solid solution, would usually lower the conductivity, and greatly if their masses differ widely.", "The conductivity is a mean over directions, for the perfect lattice as it is at 0 K, whether or not that survives to this temperature.", "The force constants were fitted to the forces in 158 randomly displaced supercells, with Born charges found by perturbation theory with r²SCAN.", "The strongest bonds set the cubic forces' share, which says little of a loosely held atom.", "The carriers' medians are weighted by the heat that each mode carries, and that of the free path needn't be the product of the other two. These medians follow whichever modes still carry the heat, so more scattering can raise them.", "The carriers' speed along a direction is only its part that way, and the figures that name no direction are of the mean.", "Branches are counted from the lowest at each wavevector.", "The phonons' mesh has 1,089 wavevectors, and a listed mode's share of the heat is that of all its equivalent wavevectors together. The modes nearest Γ also stand for the longer waves that the mesh misses, so their shares, and those of the lowest frequencies, depend on the mesh. The four-phonon rates are sampled at random, so the lifetime and share of a mode that is scattered mostly that way can be far off.", "Tunnelling between branches is in the conductivity, and is left out of the shares of the heat and of the medians.", "Wavevectors q are in the reciprocal axes of the conventional cell.", "The values leave out spin–orbit coupling.", "The remaining notes are on the crystal's structure and ground state.", "The gap in r²SCAN is typically 20 to 30% too narrow, by our tests."], "values": {"conductivity_W_per_m_K": 2.8, "conductivity_by_axis_W_per_m_K": {"a": 3.9, "b": 3.9, "c": 0.73}, "isotopically_pure_conductivity_W_per_m_K": 2.9, "conductivity_in_100_nm_grains_W_per_m_K": 2.5, "conductivity_by_axis_within_one_100_nm_grain_W_per_m_K": {"a": 3.5, "b": 3.5, "c": 0.63}, "frequency_below_which_heat_is_carried_in_100_nm_grains_cm-1": {"50%": 94, "90%": 314}, "percent_of_heat_by_the_lowest_three_branches_in_100_nm_grains": 41, "lattice_thermal_diffusivity_mm2_per_s": 1.2, "isochoric_heat_capacity_MJ_per_m3_K": 2.41, "heat_carriers": {"median_free_path_nm": 6.6, "median_speed_km_per_s": 2.6, "median_lifetime_ps": 2.4, "percent_of_heat_capacity_that_carries_half_the_heat": 3.7}, "heat_carriers_along_the_best_direction": {"median_speed_km_per_s": 2.2, "median_lifetime_ps": 2.2, "percent_of_heat_capacity_that_carries_half_the_heat": 2.0}, "heat_carriers_along_the_worst_direction": {"median_speed_km_per_s": 1.7, "median_lifetime_ps": 5.3, "percent_of_heat_capacity_that_carries_half_the_heat": 0.3}, "frequency_below_which_heat_is_carried_cm-1": {"50%": 91, "90%": 305}, "percent_of_heat_by_frequency_cm-1": {"0 to 50": 26, "50 to 100": 30, "100 to 150": 12, "150 to 200": 13, "200 to 250": 3, "250 to 300": 5, "300 to 350": 6, "350 to 400": 2, "over 400": 3}, "percent_of_heat_by_branch": {"1": 9, "2": 14, "3": 23, "4": 5, "5": 9, "6": 8, "7 to 27": 31}, "modes_that_carry_the_most_heat": [{"branch": 3, "at": "q = (1/11, 0, 0)", "equivalent_wavevectors": 6, "frequency_cm-1": 43, "speed_km_per_s": 5.7, "lifetime_ps": 14, "percent_of_heat": 5.4}, {"branch": 2, "at": "q = (1/11, 0, 0)", "equivalent_wavevectors": 6, "frequency_cm-1": 23, "speed_km_per_s": 3.3, "lifetime_ps": 28, "percent_of_heat": 3.5}, {"branch": 3, "at": "q = (1/11, 0, 1/9)", "equivalent_wavevectors": 12, "frequency_cm-1": 45, "speed_km_per_s": 5.4, "lifetime_ps": 5.2, "percent_of_heat": 3.0}, {"branch": 2, "at": "q = (1/11, 0, 1/9)", "equivalent_wavevectors": 12, "frequency_cm-1": 26, "speed_km_per_s": 3.1, "lifetime_ps": 12, "percent_of_heat": 2.3}, {"branch": 1, "at": "q = (1/11, 0, 1/9)", "equivalent_wavevectors": 12, "frequency_cm-1": 22, "speed_km_per_s": 2.6, "lifetime_ps": 12, "percent_of_heat": 1.6}, {"branch": 3, "at": "q = (1/11, 0, 2/9)", "equivalent_wavevectors": 12, "frequency_cm-1": 50, "speed_km_per_s": 4.6, "lifetime_ps": 2.9, "percent_of_heat": 1.0}, {"branch": 2, "at": "q = (1/11, 0, 2/9)", "equivalent_wavevectors": 12, "frequency_cm-1": 37, "speed_km_per_s": 2.4, "lifetime_ps": 9.5, "percent_of_heat": 0.9}, {"branch": 2, "at": "q = (1/11, 1/11, 1/9)", "equivalent_wavevectors": 6, "frequency_cm-1": 38, "speed_km_per_s": 2.8, "lifetime_ps": 14, "percent_of_heat": 0.8}], "heat_capacity_weighted_anharmonic_linewidth_percent_of_frequency": 2.9, "cubic_forces_at_classical_thermal_displacements_percent_of_harmonic": 18, "four_phonon_percent_of_heat_carrying_phonons_scattering": 19, "tunnelling_percent_of_conductivity": 9}, "structure": {"cell": {"a": 5.035, "c": 6.434}, "sites": [["Rb", "1a", 0, 0, 0], ["Ge", "1d", "1/3", "2/3", 0.5], ["I", "1f", "2/3", "1/3", 0.5], ["O", "6l", 0.3835, 0.002, 0.6663]], "relaxed_in": "r²SCAN", "starting_structure": "a calculated one from the Materials Project"}, "ground_state": {"method": "r²SCAN", "program": "dft", "energy_above_hull_meV_per_atom": 19, "magnetic_order": "none"}, "notes_on_the_results": {"notes": ["The conductivity would be 30% higher without four-phonon scattering, and 2% lower in the relaxation-time approximation.", "Our own correction for the longest sound waves, which phono3py's mesh samples poorly, gives 7% of the conductivity.", "The grains' walls are taken to scatter every phonon. The conductivity in grains includes 0.25 W/(m K) of tunnelling, which was calculated again with the walls' scattering added to the modes' widths. The values by axis within one grain include tunnelling.", "Tunnelling isn't calculated again for the mean values without four-phonon scattering and with one isotope of each element, but is held at 0.25 W/(m K).", "By the fitted force constants, the lowest optical mode at Γ is 71 cm⁻¹, moving the atoms mostly perpendicular to c, with 77% of its kinetic energy on Rb; and the lowest mode of the waves that double the cell, at A, is 34 cm⁻¹, moving the atoms mostly perpendicular to c, with 43% of its kinetic energy on I, 33% on O and 25% on Ge. Under 40 cm⁻¹ the fit can be off by tens of cm⁻¹, and can hide a weak instability. A mode can be low because its atoms are heavy, so these shares needn't show which atom is held most loosely.", "A separate calculation of its harmonic spectrum, by frozen waves, found no imaginary mode at its own wavevectors."]}, "run_times": {"this_property": ["Drawing of randomly displaced supercells: 1 s on 4 vCPUs (AMD EPYC).", "r²SCAN single point, 160 runs: from 8 s (27 atoms, 6 k-points) to 29 s (45 atoms, 2×2×2 k-mesh) on 4 vCPUs (AMD EPYC), summing to 44 min.", "r²SCAN single point, 2 runs (45 atoms, 12 k-points): 11 to 12 s each on 16 vCPUs (AMD EPYC).", "r²SCAN DFPT permittivity and Born charges with their ground state (9 atoms, 81 k-points, further k-points of its own for the field's response): 18 s on 4 vCPUs (Intel Xeon Platinum 8259CL).", "phono3py and FourPhonon, phonon Boltzmann transport with three-phonon scattering and randomly sampled four-phonon processes, after a fit of force constants to given forces (9 atoms, 1,089 three-phonon q-points): 5.9 min on 16 vCPUs (AMD EPYC).", "Together these used 4.6 vCPU-hours."]}}